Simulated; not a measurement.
{"step": "cyclo[CH2CH2CH2CH2CH2]* → cyclo[CH2CH2CH2CH2CH]* + H*", "face": "W(110)", "about": "Part of a network of reactions for the thermal atomic layer deposition of W on itself. The slab was cut from the crystal at rev-vdW-DF2's lattice (a = 3.172 Å), and is 6.7 Å thick, with its lowest 50% of atoms held. In rev-vdW-DF2's tests of this slab with Cl, CO and an adatom, a finer k-mesh than the energies' moved an energy of adsorption by up to 0.04 eV (2.1%), a wider cell (where the site was the same) by 0.010 eV (0.5%), and more held layers by 0.02 eV (0.8%), where the percentages are of those energies' mean size.", "method": "Plane-wave PAW DFT in our DFT code. rev-vdW-DF2 made the structures and vibrations, from starts that learned potentials proposed, and r²SCAN+rVV10, optB88-vdW and RPBE are single points on those structures. optB88-vdW is close kin to rev-vdW-DF2, so their agreement shows little, and RPBE has no dispersion, so it binds large fragments too weakly. A star marks what is adsorbed. Each fragment is alone in its cell on a clean face, where a film that grows is crowded and rough. Energies are electronic, with no zero-point energy unless they say so. The slab is W64, with its lowest 32 atoms held, in a cell of 1.14 nm² by 25 Å, with a dipole correction. Its k-mesh is 3×3 for structures and 3×3 for energies, which are extrapolated from a Gaussian smearing of 0.2 eV. Each energy had a search for lower electronic states. rev-vdW-DF2's also tested for a magnet, and the other methods have spin only where it found one. Wavenumbers are with the slab held still, so by the reduced mass the stretch of a bond to one of its atoms is too low, by up to about half where that atom is much the lighter. Reactants and products are each at their lowest found, and apart, from runs that aren't among those timed here. Free molecules and solids were relaxed in rev-vdW-DF2 too, in cells and meshes of their own, and each method has one cutoff for them and the slab. Atoms count as bonded within 1.22 times the sum of their covalent radii plus 0.1 Å, and hollows of different stacking aren't told apart.", "search": "The learned potential PET-MAD began 18 scans and 40 guesses with the bonds half made, and refined the lowest, which it also tried at 24 other places. Another learned potential climbed from 32 copies of the lowest tops. DFT tried 4 of the lowest paths, and a lower one may exist. Moves between sites and conformers are taken to be faster than the step. One calculator jumped between all these structures, which is the likely cause of any warning on its trajectory's energy.", "known_errors": ["Against 15 barriers of small molecules on Ru, Rh, Ir and NiAl, derived from measurements (three are those of functionals that match molecular beams, one of them RPBE), the mean absolute error was 0.41 eV (46% of the mean size) in rev-vdW-DF2, 0.50 (55%) in r²SCAN+rVV10, 0.35 (39%) in optB88-vdW and 0.16 (18%) in RPBE. On average rev-vdW-DF2 put the 7 from the gas 0.56 eV (77%) too low, the 5 splittings on the surface 0.29 eV (31%) too low and the 3 recombinations 0.28 eV (22%) too high. In rev-vdW-DF2, 29 differences between them of over 0.2 eV (0.87 on average) were 58% off, and 86% had the right sign. So rev-vdW-DF2 missed our pass mark (0.2 eV and 25%, with differences under 50% off and 85% right in sign). RPBE met it. Trends between faces are barely tested. No measured case had a halogen, a precursor or a large ligand, or was on Mo or a silicide.", "A random 162 steps were searched again on PET-MAD alone, about three times as hard and from another seed. In rev-vdW-DF2 its top was over 0.1 eV lower (about 14% of a typical barrier) in 24, and that much higher in 11. Only 10 of the lower ones were converged saddles that lead to the products, and those were at most 0.5 eV lower.", "As a test of the program alone, VASP made r²SCAN+rVV10 single points on the same structures for 1099 steps of smaller fragments without spin. Its barriers differed from our DFT code's by a mean 0.004 eV (0.6% of their mean size), and by at most 0.03."], "outcome": "The top is a saddle that was converged on DFT's forces, with a negative curvature along its mode. DFT relaxations from its two sides gave the structures before and after it. Those could stop at 0.05 eV/Å, so either may be a shelf and no true minimum.", "top_above_the_reactants_eV": {"rev-vdW-DF2": 0.57, "r²SCAN+rVV10": 0.53, "optB88-vdW": 0.67, "RPBE": 0.73, "range": "0.20 eV, 32% of their mean size (0.14 eV without RPBE)"}, "top_above_the_free_molecule_eV": {"rev-vdW-DF2": -0.01, "r²SCAN+rVV10": -0.16, "optB88-vdW": 0.04, "RPBE": 1.04, "range": "1.20 eV, 384% of their mean size (0.20 eV without RPBE)", "signs": "differ"}, "reaction_energy_eV": {"rev-vdW-DF2": -0.76, "r²SCAN+rVV10": -1.07, "optB88-vdW": -0.52, "RPBE": -0.32, "range": "0.75 eV, 112% of their mean size (0.55 eV without RPBE)", "signs": "agree"}, "rates": {"about": "By transition-state theory, at kT/h over the highest in free energy of the top and the two sides, with no tunnelling, diffusion or count of equivalent paths. Where two fragments meet, a constant is per site, and is to be multiplied by both coverages. The adsorbate's atoms vibrate harmonically on a rigid slab, with imaginary modes and those under 50 cm⁻¹ raised to that, which understates the entropy of what is loosely bound.", "°C": [200, 300, 400], "forward": {"rev-vdW-DF2_zero_point_change_to_the_top_eV": -0.14, "rev-vdW-DF2_prefactor_over_the_top_at_300_°C_per_s": "1.1e+12", "log10_rate_constant_per_s": {"rev-vdW-DF2": [7.4, 8.3, 8.9], "r²SCAN+rVV10": [7.8, 8.6, 9.2], "optB88-vdW": [6.3, 7.3, 8.1], "RPBE": [5.7, 6.8, 7.7], "range": [2.1, 1.8, 1.5], "range_without_RPBE": [1.5, 1.3, 1.1]}}, "backward": {"rev-vdW-DF2_zero_point_change_to_the_top_eV": 0.01, "rev-vdW-DF2_prefactor_over_the_top_at_300_°C_per_s": "6.2e+13", "log10_rate_constant_per_s": {"rev-vdW-DF2": [-0.6, 2.0, 3.8], "r²SCAN+rVV10": [-3.5, -0.4, 1.8], "optB88-vdW": [0.9, 3.2, 4.8], "RPBE": [2.4, 4.5, 5.9], "range": [5.9, 4.9, 4.1], "range_without_RPBE": [4.4, 3.6, 3.0]}}, "from_the_gas": {"about": "Of an ideal gas that is trapped at every collision, and then either leaves or takes this step, on 15 sites a nm².", "collisions_per_site_and_s_at_10_Pa": [9600.0, 8800.0, 8100.0], "log10_chance_per_collision": {"rev-vdW-DF2": [-2.5, -2.7, -2.8], "r²SCAN+rVV10": [-1.0, -1.4, -1.7], "optB88-vdW": [-3.0, -3.1, -3.1], "RPBE": [-13.7, -11.9, -10.7], "range": [12.7, 10.5, 9.0], "range_without_RPBE": [2.0, 1.7, 1.4]}}}, "in_rev-vdW-DF2": {"apart": {"cyclo[CH2CH2CH2CH2CH2]*": "no bond to the slab", "cyclo[CH2CH2CH2CH2CH]*": "C to 3 W; H to 1 W (×3); C to 1 W (×2)", "H*": "H to 3 W"}, "along_the_path": {"before": {"eV_against_the_top_on_the_structures_mesh": -0.58, "parting_C7–H9_Å": 1.12, "bonded": "no bond to the slab"}, "top": {"eV_against_the_top_on_the_structures_mesh": 0.0, "parting_C7–H9_Å": 1.56, "bonded": "C to 1 W; H to 2 W; H to 1 W"}, "after": {"eV_against_the_top_on_the_structures_mesh": -1.15, "parting_C7–H9_Å": 2.93, "bonded": "H to 1 W (×2); C to 2 W; H to 3 W"}}, "at_the_top": {"bonds_to_the_slab_Å": {"C7–W(s)": [2.4], "H9–W(s)": [1.82, 2.06], "H11–W(s)": [2.14]}, "own_bonds_Å": {"C1–C4": 1.53, "C4–C7": 1.54, "C7–C10": 1.52, "C10–H11": 1.15, "C1–C13": 1.53, "C10–C13": 1.54}, "bader_charge_e": -0.38, "bader_charges_e": {"C1": 0.04, "C4": 0.04, "C7": -0.22, "C10": 0.01, "C13": 0.04}, "work_function_eV": {"clean": 5.02, "with_it": 4.33}, "d_band_centre_of_the_bonded_atoms_when_clean_eV": 0.0, "largest_move_of_a_slab_atom_Å": 0.13, "wavenumbers_cm-1": "834i 48 52 81 141 168 190 274 382 540 621 650 760 818 842 877 892 899 937 975 1011 1053 1107 1127 1154 1208 1221 1266 1279 1292 1294 1335 1423 1432 1443 1686 2377 2880 2898 2915 2941 2949 2985 2995 2998", "structure_Å": "C1 0.00 0.00 4.03; H2 -0.42 -0.37 4.97; H3 -0.82 0.02 3.28; C4 1.15 -0.86 3.50; H5 0.82 -1.81 3.05; H6 1.85 -1.12 4.32; C7 1.86 0.06 2.49; H8 2.95 -0.13 2.44; H9 0.79 -0.30 1.41; C10 1.52 1.49 2.88; H11 0.84 1.99 2.10; H12 2.40 2.14 2.99; C13 0.62 1.40 4.13; H14 -0.12 2.21 4.19; H15 1.26 1.46 5.03; W(s) 2.08 -0.30 0.13; W(s) -0.69 -0.29 -0.03; W(s) 1.18 2.34 0.01"}}, "notes": ["In RPBE the reactant lies above the free molecule at this structure, so that method's rates here mean little.", "No barrier was sought between the gas and its adsorbed state."], "run_times": ["a search for a fragment's poses with the learned potential PET-MAD (79 atoms): 431 s on 16 vCPUs (AMD EPYC).", "a search for a step's saddles with the learned potential PET-MAD (79 atoms): 553 s on 16 vCPUs (AMD EPYC).", "rev-vdW-DF2 search for a saddle and its ends in our DFT code, with the learned potential PET-MAD choosing the steps, 2 runs (79 atoms): 4,343 to 4,453 s each on 16 vCPUs (Intel Xeon).", "rev-vdW-DF2 relaxation of a slab in our DFT code (64 atoms): 78 s on 16 vCPUs (Intel Xeon).", "rev-vdW-DF2 single point on a slab in our DFT code, with a search for lower electronic states, 3 runs (64 to 79 atoms): 122 to 555 s each on 16 vCPUs (AMD EPYC, Intel Xeon).", "r²SCAN+rVV10 single point on a slab in our DFT code, with a search for lower electronic states, 2 runs (64 to 79 atoms): 151 to 250 s each on 16 vCPUs (AMD EPYC, Intel Xeon).", "optB88-vdW single point on a slab in our DFT code, with a search for lower electronic states, 2 runs (64 to 79 atoms): 45 to 114 s each on 16 vCPUs (AMD EPYC, Intel Xeon).", "RPBE single point on a slab in our DFT code, with a search for lower electronic states, 2 runs (64 to 79 atoms): 29 to 71 s each on 16 vCPUs (AMD EPYC, Intel Xeon).", "searches for saddles and their ends with a learned potential, and not DFT (79 atoms): 10 s on one shared H100.", "rev-vdW-DF2 force constants of an adsorbate by finite differences in our DFT code, 3 runs (79 atoms): 863 to 1,060 s each on 16 vCPUs (AMD EPYC)."]}